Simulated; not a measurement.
{"formula": "ZrNi6Al6", "space_group": "Immm", "property": "relaxed structure and formation energy", "method": {"name": "r²SCAN", "program": "dft", "known_error": "On magnetic metals in our tests, it missed measured formation enthalpies by 0.08 eV per atom and volumes by 2% on average. Its competing phases and elements may have used any of our builds. Put on one zero, their energies agreed within 0.13 meV per atom in nine of ten, but about one magnetic run in fifty ended in another state."}, "notes": ["A learned potential took the relaxation's first steps, and DFT finished it. No distortion of lower symmetry was looked for, except any that an order of spins or orbitals brings, so the crystal may be unstable against one.", "The hull is built from a list of measured and predicted phases of these elements, in the same method. Most of those were relaxed by a learned potential and then loosely by DFT, which in a few left the potential's cell as it was.", "In our tests the cohesive energies of 22 transition metals missed by 0.4 eV per atom on average, and a compound carries its elements' errors in proportion.", "The states at the Fermi level are averaged over about 0.1 eV.", "A label such as Ni1 counts that element's sites, in the structure's order.", "The formation energy is relative to ω-Zr (lower in r²SCAN than its usual form), ferromagnetic fcc Ni and fcc Al.", "Our list of phases has no other structure of this formula, so none was compared."], "caution": "Some of these results are doubtful; see the notes after them.", "structure": {"cell": {"a": 4.862, "b": 8.194, "c": 8.458}, "sites": [["Zr", "2a", 0, 0, 0], ["Ni", "4h", 0, 0.2652, 0.5], ["Ni", "8k", 0.25, 0.25, 0.25], ["Al", "4g", 0, 0.3368, 0], ["Al", "4i", 0, 0, 0.3447], ["Al", "4j", 0.5, 0, 0.1877]], "relaxed_in": "r²SCAN", "before_relaxation": {"source": "a calculated one from the Alexandria database", "space_group": "Immm", "cell": {"a": 4.919, "b": 8.246, "c": 8.542}, "sites": [["Zr", "2a", 0, 0, 0], ["Ni", "4h", 0, 0.264, 0.5], ["Ni", "8k", 0.25, 0.25, 0.25], ["Al", "4g", 0, 0.3361, 0], ["Al", "4i", 0, 0, 0.3438], ["Al", "4j", 0.5, 0, 0.1852]]}}, "values": {"formation_energy_eV_per_atom": -0.608, "energy_above_hull_meV_per_atom": 68, "cohesive_energy_eV_per_atom": 4.85, "band_gap_eV": 0.0, "states_at_fermi_level_per_eV_per_atom": 0.48, "unenhanced_sommerfeld_coefficient_mJ_per_K2_per_mol_of_atoms": 1.12, "density_g_per_cm3": 5.97, "volume_Å3_per_atom": 12.96, "magnetic_order": "ferromagnetic", "kind_of_order_is_decided_in_this_method": false, "net_moment_μB_per_formula_unit": 0.67, "dimensions_of_bonding": 3, "is_polar": false, "nearest_neighbours_Å": {"Ni–Ni": 2.43, "Ni–Al": 2.44, "Zr–Al": 2.76}, "neighbours": {"Zr": "8 Al (2 at 2.76, 4 at 2.90 and 2 at 2.92 Å) and 12 Ni (4 at 3.10 and 8 at 3.19 Å)", "Ni1": "4 Ni at 2.44 Å, 6 Al (2 at 2.49, 2 at 2.54 and 2 at 2.57 Å) and 2 Zr at 3.10 Å [distorted icosahedron]", "Ni2": "4 Ni (2 at 2.43 and 2 at 2.44 Å), 6 Al (2 at 2.44, 2 at 2.51 and 2 at 2.54 Å) and 2 Zr at 3.19 Å [icosahedron]", "Al1": "6 Ni (4 at 2.54 and 2 at 2.57 Å), 7 Al (1 at 2.67, 2 at 2.96 and 4 at 3.07 Å) and 1 Zr at 2.76 Å", "Al2": "6 Ni (4 at 2.51 and 2 at 2.54 Å), 7 Al (1 at 2.63, 2 at 2.77 and 4 at 3.07 Å) and 1 Zr at 2.92 Å", "Al3": "6 Ni (4 at 2.44 and 2 at 2.49 Å), 4 Al (2 at 2.77 and 2 at 2.96 Å) and 2 Zr at 2.90 Å"}, "lowest_mixture_of_other_formulas": [{"formula": "NiAl", "space_group": "Pm-3m", "share_of_atoms": 0.769, "formation_energy_eV_per_atom": -0.676, "structure_is_from": "the Materials Project"}, {"formula": "ZrNiAl", "space_group": "P-62m", "share_of_atoms": 0.231, "formation_energy_eV_per_atom": -0.677, "structure_is_from": "the Materials Project"}], "energy_above_that_mixture_meV_per_atom": 68}, "notes_on_the_results": {"notes": ["The relaxed crystal is itself among the listed phases, one built by analogy with a form of ZrFe₆Al₆.", "The magnetic order is undecided, since the lowest states are too close to rank with confidence. DFT often gives a metal weak moments that the real one lacks, so this one's may not be real."]}, "run_times": {"relaxation_and_ground_state": ["The learned potential PET-OMat, first guess at the structure, which DFT may not use (13 atoms): 10 s on 4 vCPUs (AMD EPYC).", "r²SCAN single point, 5 runs (13 atoms): from 9 s (180 k-points, light settings) to 18 s (180 k-points, spin-polarised, light settings) on 4 vCPUs (AMD EPYC), summing to 73 s.", "r²SCAN single point, 6 runs: from 6 s (13 atoms, 540 k-points) to 17 s (13 atoms, 180 k-points, spin-polarised, light settings) on 16 vCPUs (AMD EPYC), summing to 77 s.", "r²SCAN relaxation, 2 runs (13 atoms): 15 s (540 k-points, 4 steps) and 17 s (256 k-points, spin-polarised, 5 steps) on 16 vCPUs (AMD EPYC).", "r²SCAN single point with band energies (13 atoms, 540 k-points, bands at 228 k-points, spin-polarised): 28 s on 16 vCPUs (AMD EPYC).", "Together these used 42 vCPU-minutes."]}}